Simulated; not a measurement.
{"material": "amorphous Fe₇₂B₂₈", "nominal_atomic_percent": {"B": 28.0, "Fe": 72.0}, "how_its_cells_were_made": "The learned potential PET-OMat-S 1.0 cooled 4 melts of about 100 atoms (starting temperature 2500 to 2700 K) at 68 to 75 K/ps, with its pressure corrected to DFT's, to 45% of their starting temperature, and then to 300 K in a few ps. VASP, in r²SCAN at one k-point, with collinear spin from a ferromagnetic start, then relaxed each glass's atoms and volume at 0 K. So fast a quench leaves more disorder than a real glass has, and the composition may really crystallise or unmix.", "cell": "Number 4 of 4. One cell's values scatter about the glass's.", "atoms_in_the_cell": {"B": 28, "Fe": 72}, "structure": {"method": "A learned potential's quench, relaxed in r²SCAN by VASP.", "cubic_cell_side_angstrom": 9.987, "positions_angstrom": {"B": [[3.63, 9.49, 2.94], [0.62, 5.6, 8.46], [0.72, 2.77, 1.63], [6.7, 4.06, 8.88], [8.67, 6.98, 5.12], [6.46, 2.1, 2.63], [4.95, 8.03, 9.07], [2.34, 8.85, 6.05], [6.01, 5.81, 3.77], [3.4, 0.76, 0.08], [3.13, 7.69, 9.27], [4.58, 2.08, 0.11], [3.44, 7.48, 6.39], [9.17, 2.37, 6.77], [9.63, 8.53, 7.92], [7.69, 4.24, 0.4], [8.61, 5.14, 5.75], [7.79, 6.95, 0.19], [7.52, 0.94, 9.52], [2.23, 4.87, 4.2], [1.84, 0.94, 9.31], [6.68, 8.87, 2.59], [0.58, 7.28, 1.38], [1.93, 1.65, 4.14], [7.87, 1.73, 3.66], [2.73, 3.17, 6.83], [3.11, 4.6, 1.13], [6.14, 9.49, 5.76]], "Fe": [[3.57, 1.92, 8.24], [8.09, 8.78, 6.14], [5.12, 1.47, 6.15], [4.2, 9.03, 5.06], [2.31, 3.26, 2.85], [6.55, 2.45, 0.56], [6.1, 3.24, 4.51], [0.13, 7.34, 3.44], [7.78, 0.56, 1.74], [8.36, 5.34, 8.79], [9.02, 5.64, 1.44], [2.4, 4.38, 8.54], [8.53, 2.78, 8.87], [1.21, 3.22, 5.3], [0.01, 1.33, 0.31], [4.82, 7.78, 2.97], [6.55, 4.25, 2.36], [7.58, 1.29, 5.8], [8.85, 0.58, 7.85], [0.2, 0.93, 5.58], [8.69, 9.55, 3.89], [5.31, 0.28, 9.5], [9.75, 7.12, 9.52], [6.92, 6.12, 6.32], [4.83, 4.12, 7.13], [0.45, 5.68, 5.06], [3.59, 9.22, 7.82], [0.26, 4.11, 0.02], [4.01, 6.3, 8.05], [2.67, 1.11, 6.04], [2.34, 8.02, 2.26], [1.01, 2.28, 7.92], [1.7, 9.56, 4.06], [1.81, 5.73, 2.33], [4.68, 4.11, 9.74], [0.19, 4.28, 3.13], [4.18, 5.19, 3.03], [1.21, 9.88, 7.64], [0.04, 1.6, 3.22], [8.41, 7.92, 1.92], [4.21, 6.43, 0.76], [0.23, 9.41, 1.93], [6.56, 9.84, 7.76], [2.53, 5.29, 6.32], [4.48, 2.96, 2.03], [8.55, 3.01, 1.83], [9.33, 6.63, 7.08], [9.94, 4.25, 7.12], [3.81, 8.88, 0.75], [2.25, 0.84, 1.93], [7.38, 3.76, 6.83], [1.67, 7.36, 7.62], [0.35, 8.33, 5.69], [6.1, 6.09, 9.13], [3.67, 3.45, 4.95], [6.32, 8.45, 0.56], [1.47, 8.89, 9.87], [2.41, 2.7, 0.34], [8.69, 9.23, 9.82], [6.47, 6.51, 1.84], [7.59, 7.77, 8.28], [1.91, 6.26, 0.02], [4.68, 6.16, 5.28], [5.15, 0.56, 1.85], [6.05, 2.19, 8.25], [5.48, 7.9, 6.89], [3.96, 1.3, 3.86], [8.06, 5.55, 3.77], [6.27, 0.38, 3.96], [6.75, 7.75, 4.4], [2.49, 7.06, 4.52], [8.78, 3.27, 4.82]]}}, "density": {"method": "The volume that VASP's r²SCAN gave after the learned potential's quench.", "known_error": "Against 31 measured amorphous metals it was 3% high on average, and its root-mean-square error in a change was 9%.", "g_per_cm3": 7.21}}